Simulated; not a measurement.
{"formula": "Tl4TeO5", "space_group": "P-1", "property": "electric field gradients and quadrupole couplings", "method": {"name": "r²SCAN", "program": "dft", "known_error": "In our tests on 74 crystals, 83 quadrupole couplings of various elements lay typically 10% from the measured ones, and within 25% four times in five, though small ones can be far off."}, "notes": ["The gradients are for atoms at rest. Vzz is the tensor's principal value of largest size. A coupling is the size of eQVzz/h, for the isotope's tabulated quadrupole moment Q (Stone, IAEA, INDC(NDS)-0833, 2021). A site's number counts its element's sites in the structure's order.", "Spin–orbit coupling is left out, which can move the gradients at and beside Tl and Te. In our tests it moved some heavy elements' by next to nothing, and Bi's in Bi₂Se₃ by over half.", "The remaining notes are on the crystal's structure and ground state.", "The gap in r²SCAN is typically 20 to 30% too narrow, by our tests."], "caution": "Some of these results are doubtful; see the notes after them.", "values": {"sites": {"Tl1": {"Vzz_1e21_V_per_m2": -17.0, "asymmetry": 0.71}, "Tl2": {"Vzz_1e21_V_per_m2": -15.1, "asymmetry": 0.59}, "Tl3": {"Vzz_1e21_V_per_m2": -32.8, "asymmetry": 0.54}, "Tl4": {"Vzz_1e21_V_per_m2": -20.5, "asymmetry": 0.57}, "Tl5": {"Vzz_1e21_V_per_m2": 18.3, "asymmetry": 0.43}, "Te": {"Vzz_1e21_V_per_m2": -13.6, "asymmetry": 0.18}, "O1": {"Vzz_1e21_V_per_m2": 10.4, "asymmetry": 0.11, "Vzz_axis": "towards a neighbouring Te", "isotope": "17O", "quadrupole_coupling_size_MHz": 6.46, "highest_NQR_line_MHz": 1.93}, "O2": {"Vzz_1e21_V_per_m2": 11.2, "asymmetry": 0.23, "Vzz_axis": "towards a neighbouring Te", "isotope": "17O", "quadrupole_coupling_size_MHz": 6.91, "highest_NQR_line_MHz": 2.05}, "O3": {"Vzz_1e21_V_per_m2": -9.89, "asymmetry": 0.87, "Vzz_axis": "at 89° to its shortest bond (to Te)", "isotope": "17O", "quadrupole_coupling_size_MHz": 6.12, "highest_NQR_line_MHz": 1.65}, "O4": {"Vzz_1e21_V_per_m2": 10.5, "asymmetry": 0.24, "Vzz_axis": "towards a neighbouring Te", "isotope": "17O", "quadrupole_coupling_size_MHz": 6.48, "highest_NQR_line_MHz": 1.92}, "O5": {"Vzz_1e21_V_per_m2": 12.6, "asymmetry": 0.18, "Vzz_axis": "towards a neighbouring Te", "isotope": "17O", "quadrupole_coupling_size_MHz": 7.78, "highest_NQR_line_MHz": 2.32}}}, "structure": {"cell": {"a": 6.133, "b": 7.589, "c": 8.805, "alpha": 101.97, "beta": 103.51, "gamma": 102.37}, "sites": [["Tl", "1a", 0, 0, 0], ["Tl", "1f", 0.5, 0, 0.5], ["Tl", "2i", -0.0183, 0.3555, 0.785], ["Tl", "2i", -0.0012, 0.8158, 0.6145], ["Tl", "2i", 0.5019, 0.2272, 0.9266], ["Te", "2i", 0.484, 0.5527, 0.6825], ["O", "2i", 0.2428, 0.6232, 0.7667], ["O", "2i", 0.3207, 0.2963, 0.6467], ["O", "2i", 0.3035, 0.5319, 0.448], ["O", "2i", 0.3185, 0.4531, 0.1143], ["O", "2i", 0.3502, 0.1953, 0.2849]], "relaxed_in": "r²SCAN", "starting_structure": "a calculated one from the Open Quantum Materials Database"}, "ground_state": {"method": "r²SCAN", "program": "dft", "energy_above_hull_meV_per_atom": 34, "magnetic_order": "none"}, "notes_on_the_results": {"notes": ["By Löwdin's projections, O2's p orbital along the axis of Vzz holds 1.47 electrons, and the two across it 1.75 each on average; O4's p orbital along the axis of Vzz holds 1.48 electrons, and the two across it 1.75 each on average; O5's p orbital along the axis of Vzz holds 1.45 electrons, and the two across it 1.77 each on average. These counts move charge from anions to cations, so they compare only between sites with like neighbours, and to about 0.03 electron. In our tests such counts followed large changes of a gradient, but not always those of about 10%.", "We haven't compared a gradient at Tl1, Tl2, Tl3, Tl4 and Tl5 with measurement, so the known error doesn't cover it.", "Where the asymmetry is near 1, Vzz's sign and axis say little.", "The remaining notes are on the crystal's structure and ground state.", "The crystal's relaxation moved far from the starting structure.", "Another structure of this formula, one from our own calculations in space group I4/m, lies 27 meV per atom below the crystal."]}, "run_times": {"this_property": ["r²SCAN single point with electric field gradients (20 atoms, 120 k-points): 16 s on 16 vCPUs (Intel Xeon).", "r²SCAN single point (20 atoms, 120 k-points): 85 s on 16 vCPUs (Intel Xeon).", "Together these used 27 vCPU-minutes."]}}